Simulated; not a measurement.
{"formula": "Fr2RbNbF6", "space_group": "Fm-3m", "property": "refractive index and optical absorption", "method": {"name": "r²SCAN by independent particles, moved to HSE06's gap, without excitons, local fields, phonons or spin–orbit coupling", "program": "dft", "known_error": "We have no test on magnets, and in our tests on 54 other crystals with direct gaps over 1.2 eV, it missed the refractive index measured below the gap by 3% on average."}, "notes": ["Spin–orbit coupling, which is left out, may change the gap and this spectrum.", "The onsets share the error of HSE06's gap. In our one test on a magnet of a 4d or 5d metal HSE06's gap was about 2 eV wider than the measured one, and in 44 magnetic insulators of 3d metals it missed by 0.7 eV on average.", "The remaining notes are on the crystal's structure and ground state.", "Nearly all the compounds of Fr from which the hull is built are copies of like elements' compounds, so a missing competing phase is likelier than usual.", "r²SCAN can choose the wrong magnetic order, or give one to a crystal that really has none."], "caution": "Some of these results are doubtful; see the notes after them.", "structure": {"cell": {"a": 9.533}, "sites": [["Fr", "8c", 0.25, 0.25, 0.25], ["Rb", "4a", 0, 0, 0], ["Nb", "4b", 0.5, 0.5, 0.5], ["F", "24e", 0.2809, 0, 0]], "relaxed_in": "r²SCAN", "starting_structure": "a guess, made by putting other elements into another crystal's structure, with its cell estimated from like compounds, by learned potentials and a fit to DFT's volumes"}, "values": {"refractive_index_at_long_wavelengths": 1.55, "electronic_permittivity": 2.4, "refractive_index_at_589_nm": 1.56, "abbe_number": null, "onset_of_direct_absorption_at_1_per_μm_eV": 4.05, "onset_above_band_gap_eV": 1.87, "onset_of_direct_absorption_at_10_per_μm_eV": 8.59, "direct_absorption_at_589_nm_per_μm": 0, "efficiency_of_an_ideal_solar_cell_0.5_μm_thick_by_direct_absorption_percent": 0.1}, "ground_state": {"method": "r²SCAN", "program": "dft", "energy_above_hull_meV_per_atom": 16, "magnetic_order": "antiferromagnetic", "kind_of_order_is_decided_in_this_method": false}, "notes_on_the_results": {"notes": ["Every transition is moved up by 1.39 eV, which makes the least direct gap 2.21 eV, as in HSE06. That is also its band gap, to within 0.02 eV.", "The transition across r²SCAN's least direct gap is forbidden or nearly so: its Kane energy 2|p|²/m is under 0.01 eV. No transition at that point up to 3.0 eV higher has a mean Kane energy of 1 eV.", "Direct absorption that is under 1 per μm, but can still matter in a thick piece, begins at the least direct gap of 2.21 eV.", "The polarisations' onsets lie close together: their spread, from where one reaches 1 per μm to where all do, is 0.01 eV.", "Up to 9 eV, the mean ε₂, smoothed by 0.1 eV, has peaks of 0.19 at 6.0 eV and 1.0 at 8.7 eV.", "The mean index rises by 0.0080 from 656 to 486 nm, for an Abbe number of 69.7, which doesn't count, since the crystal absorbs at or near those wavelengths.", "Sunlight (AM1.5G) offers 10.9 mA/cm² above the band gap of 2.19 eV, of which a film 500 nm thick on a mirror, with no reflection at its front, absorbs 0.0. With only the radiative loss of a perfect absorber with that gap, a film's efficiency would be 0.1%. That is as uncertain as the absorption near the edge.", "The shift exceeds the gap that it corrects, so the strength of the absorption near the edge is uncertain. Where that absorption is strong, the index is uncertain too, even at long wavelengths. In a magnet one shift for all transitions is crude, and those within an ion's own shell, which colour many such crystals, are missing. Its magnetic order, with its orbitals, has less symmetry than the given structure, and so adds to any difference between polarisations. Domains, or warmth, would average that part out.", "The order of its spins splits polarisations that the given structure makes alike, so the spread of the onsets is unsure, and the birefringence may owe something to that order.", "The remaining notes are on the crystal's structure and ground state.", "The magnetic order is undecided, since the lowest states are too close to rank with confidence.", "A distortion to a lower symmetry strains the crystal by up to 1.3% and shifts atoms by up to 0.03 Å, which is averaged out in the structure that is given.", "Without a U, the gap in r²SCAN of a compound with moments on an open d shell can be several times too narrow."]}, "run_times": {"this_property": ["HSE06 single point with band energies (20 atoms, 8 k-points, bands at 3 k-points, spin-polarised): 15 s on 32 vCPUs (Intel Xeon).", "r²SCAN single point with independent-particle optics, 2 runs (20 atoms, 96 k-points, spin-polarised): 30 s (1 k-point for the optics, 39 empty bands) and 13 min (92 empty bands, k·p interpolation between the k-points) on 16 vCPUs (Intel Xeon).", "Together these used 3.8 vCPU-hours."]}}